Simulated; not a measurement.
{"formula": "Y2AlSi2", "space_group": "Immm", "property": "optical response and colour of a metal", "method": {"name": "r²SCAN", "program": "dft", "known_error": "In our tests on 21 metals, its reflectance near 633 nm missed the measured one by 4 percentage points in the median, but by 19 to 28 in copper, TiN and AuAl₂, and in an earlier test by 38 in VN."}, "notes": ["The spectrum is that of independent particles, without local fields or spin–orbit coupling. The free electrons' damping isn't calculated, but taken as 0.1 eV. The transitions between bands are smeared by 0.1 eV, and their lifetimes, which would smooth peaks and dips, are left out.", "A reflectance is a flat surface's at normal incidence, and the colour is that of its mirror reflection in daylight. They and ε are means over polarisations. The film is free-standing and has that mean ε, and the sunlight is AM1.5G. The sphere is far smaller than the wavelength, and a value for a range is a mean over photon energy.", "The lowest plasmon is taken as the first energy at which ε₁ rises through zero with an ε₂ under 2, or under 5 if that zero is sharp. The strongest peak of energy loss can lie far higher. Over 8 eV ε₁ often grazes zero, so the plasmon can be many eV wide, and another zero could have counted. Its energy hasn't been tested against measurement."], "structure": {"cell": {"a": 4.082, "b": 5.698, "c": 8.751}, "sites": [["Y", "4i", 0, 0, 0.2899], ["Al", "2b", 0, 0.5, 0.5], ["Si", "4g", 0, 0.2899, 0]], "relaxed_in": "r²SCAN", "starting_structure": "a measured one from the Crystallography Open Database"}, "values": {"unscreened_plasma_energy_of_free_electrons_eV": 4.06, "least_unscreened_plasma_energy_over_polarisations_eV": 3.11, "polarisation_of_plasmon_and_onset": "along b", "lowest_plasmon_eV": 15.19, "interband_onset_eV": null, "reflectance_percent": {"450 nm": 48, "550 nm": 51, "633 nm": 51, "650 nm": 52}, "permittivity_at_633_nm": {"ε1": 5.3, "ε2": 20}, "interband_ε2": {"0.5 eV": 24, "0.75 eV": 18, "1 eV": 17, "1.25 eV": 18, "1.5 eV": 22, "2 eV": 20, "3 eV": 15, "5 eV": 9.3}, "colour_CIELAB": {"L*": 76, "a*": -1, "b*": 2, "C*": 2}, "sunlight_absorbed_by_an_opaque_piece_percent": 48, "daylight_through_a_10_nm_film_percent": 23, "width_of_hyperbolic_range_eV": 0.0, "absorption_of_a_small_sphere_in_water_um2_per_um3": {"400 to 700 nm": 13, "700 to 1350 nm": 4.7}, "mean_interband_ε2_from_800_to_2500_nm": 19}, "ground_state": {"method": "r²SCAN", "program": "dft", "energy_above_hull_meV_per_atom": 0, "magnetic_order": "none"}, "notes_on_the_results": {"notes": ["The free electrons' plasma energy is 4.06 eV (3.6 along a, 5.2 along b and 3.1 along c). The plasmon is given for light polarised along b, where the crystal conducts best. That polarisation's ε₁ first rises through zero at 1.08 eV, but with an ε₂ of 27 that is too damped to count as a plasmon. The lowest zero that is sharp, or has little loss, is the plasmon at 15.19 eV.", "Up to 8 eV, the mean ε₂ of the transitions between bands has a local peak of 23 at 1.6 eV. For light polarised along b, the ε₂ of the transitions between bands is already over 1 at 0.3 eV, the lowest energy that is looked at, so no onset is given. A clear window, in which it stays under 1 just above the plasmon, is looked for only where the plasmon lies under 5 eV.", "At 633 nm, by axis, ε is 9.1 + 22i along a, −2.7 + 20i along b and 9.5 + 17i along c. Depending on the polarisation, it reflects 51% along a, 56% along b and 46% along c, a contrast of 10 points.", "The absorption of a small sphere of it in water has no strong, clear peak between 0.5 and 5 eV, but rises to 58 μm² per μm³ by 5 eV. The sphere's plasmon needs ε₁ near −3.5 and a small ε₂.", "From 2.31 eV to 4.52 eV, ε₁ is negative for one polarisation and positive for another, and that is the widest of several such stretches. But to count as hyperbolic it has to be larger in size than ε₂ in both, and no such range is 0.05 eV wide. Within that stretch it comes nearest at 3.12 eV, where ε is 1.0 + 15i along a, −3.6 + 15i along b and 6.0 + 15i along c."]}, "run_times": {"this_property": ["r²SCAN single point with independent-particle optics (5 atoms, 576 k-points, 40 empty bands): 2.8 min on 4 vCPUs (AMD EPYC)."]}}